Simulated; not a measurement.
{"formula": "BaCN2", "space_group": "R-3c", "property": "electronic permittivity and Born charges", "method": {"name": "HSE06 perturbation theory, with the ions held, on the structure from r²SCAN", "program": "dft", "known_error": "In our tests of HSE06 on 19 crystals without moments, the electronic permittivity was typically 2% from the measured one, and at worst 35% too low."}, "notes": ["The indices and the reflectance, at normal incidence, hold well below the gap and above the vibrations, and the polarisability is by Clausius and Mossotti's relation. A single permittivity is a mean over directions, and the single index and the reflectance follow from the mean electronic permittivity. The principal indices are listed lowest first, and the birefringence is their spread.", "Tensors have x along a and y in the plane of a and b, and a Born tensor is that of the atom at its site's listed position, with a row for each direction of the field.", "The remaining notes are on the crystal's structure and ground state.", "A real form can lie above another if it is made at high pressure or temperature. DFT can also misrank two forms, as r²SCAN puts rutile above anatase, and hcp Co above bcc.", "The gap in r²SCAN is typically 20 to 30% too narrow, by our tests."], "caution": "Some of these results are doubtful; see the notes after them.", "values": {"electronic_permittivity": 3.06, "refractive_index": 1.75, "principal_refractive_indices": [1.658, 1.658, 1.919], "birefringence": 0.26, "reflectance_below_the_gap": 0.074, "electronic_polarisability_Å3_per_formula_unit": 7.79, "electronic_permittivity_tensor": [[2.75, 0, 0], [0, 2.75, 0], [0, 0, 3.68]], "born_charges_e": [{"site": "Ba", "mean": 2.65, "tensor": [[2.15, 0, 0], [0, 2.83, -0.42], [0, 0.01, 2.98]]}, {"site": "C", "mean": 1.41, "tensor": [[-0.33, 0, 0], [0, 0.96, -2.22], [0, -2.18, 3.61]]}, {"site": "N", "mean": -2.03, "tensor": [[-1.64, -0.2, -0.82], [-0.23, -1.17, -0.56], [-0.77, -0.53, -3.29]]}]}, "structure": {"cell": {"a": 14.879, "c": 7.522}, "sites": [["Ba", "18e", 0.2084, 0, 0.25], ["C", "18e", 0.783, 0, 0.25], ["N", "36f", 0.0465, 0.2392, 0.8931]], "relaxed_in": "r²SCAN", "starting_structure": "a calculated one from the Materials Project"}, "ground_state": {"method": "r²SCAN", "program": "dft", "energy_above_hull_meV_per_atom": 53, "magnetic_order": "none"}, "notes_on_the_results": {"notes": ["The structure's stability wasn't tested in HSE06. In r²SCAN a vibration at Γ is imaginary, at 33i cm⁻¹.", "The remaining notes are on the crystal's structure and ground state.", "The crystal lies 53 meV per atom above another structure of this formula, one from our own calculations in space group I4/mcm."]}, "run_times": {"this_property": ["HSE06 single point (24 atoms, 3×3×3 k-mesh): 26 s on 16 vCPUs (AMD EPYC).", "HSE06 DFPT permittivity and Born charges with their ground state (24 atoms, 3×3×3 k-mesh): 8.5 min on 32 vCPUs (AMD EPYC).", "Together these used 4.6 vCPU-hours."]}}